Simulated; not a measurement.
{"title": "On GaN(0001), with three Cl for every four top Ga atoms, one Ga atom takes 1 dmae in exchange for the surface's halide", "sort": "ligand exchange", "process": "A model of a step in thermal atomic layer etching. Materials and reagents are varied systematically, so this pair needn't be a known or workable etch.", "surface": "GaN(0001), with three Cl for every four top Ga atoms. The reacting atom is one of the top Ga atoms, chosen for its bonds to Cl. It starts with 3 N and 2 Cl as neighbours, of which no Cl is terminal.", "notation": "Each energy is that of its equation's right side less the left, so it's negative where energy is released. What isn't in square brackets is a gas. dmae is 2-dimethylaminoethoxide.", "series": [{"series": "On chlorides, heavier halides and chlorinated surfaces, a metal atom takes 1 dmae in exchange for the surface's halide", "what_changes": "the surface", "here": "GaN(0001), with three Cl for every four top Ga atoms"}, {"series": "On GaN(0001), with three Cl for every four top Ga atoms, one Ga atom takes 1 of an anionic ligand in exchange for the surface's halide", "what_changes": "the ligand", "here": "dmae"}, {"series": "On GaN(0001), with three Cl for every four top Ga atoms, one Ga atom takes one dmae after another", "what_changes": "their number", "here": 1}], "method": {"slab": "The slab was cut from the bulk crystal, with 4 bilayers, and H on three in four of the back's N atoms, which fills its bands. The lowest 2 bilayers and those H are held. For this record DFT relaxed all but the 57 held atoms of the slab's 114 (Ga₄₈N₄₈H₉Cl₉), in a periodic cell of 11.01 by 11.01 Å at 120° (1.05 nm²) that is 32.5 Å high.", "dft": "Plane-wave PAW DFT in our DFT code, with a cutoff of 570 eV (around which the plane waves fade out), a 2×2 mesh of k-points shifted from Γ by 0.5 and 0.5 of a step, Gaussian smearing of 0.02 eV and a dipole correction. Each gas is one molecule in a box, at the same cutoff. Structures were converged on r²SCAN+rVV10's own forces, to 0.03 eV/Å unless a doubt says otherwise, by our optimiser, in which a learned potential only chooses the next point. Each energy is then a single point with a search for lower electronic states, magnetic ones included. The values in HSE06-D3(BJ), rev-vdW-DF2, RPBE and ωB97M-V are such single points on r²SCAN+rVV10's structures, and not those methods' own minima or saddles. RPBE has no dispersion term, so can put a state that dispersion binds, as it does a large adsorbed molecule, far too high.", "search": "Each changed surface was searched with the potential PET-MAD-S 1.6, learned from r²SCAN without spin, with D3(BJ) added, in 192 relaxations from random starts, short hot dynamics, ligands placed anew and hops of anions. Only forms in which every ligand is whole and bonded to the reacting atom, and no other metal atom has moved by over 1.6 Å, were counted. Molecules' shapes and spins were searched with the learned potential OrbMol-v2. DFT relaxed the lowest one or few of each, and its own lowest is given. A lower form may exist."}, "known_errors": ["This sort missed our check against the temperatures at which chlorosilanes and TiCl₄ begin to etch fluoride powders, which tests only an order. Over 17 cases, the energy of an atom's whole removal from one flat face in r²SCAN+rVV10 put 28 of 38 like pairs (74%) in the measured order, where the mark was 75% and chance gives 50%. Those cases rest on seven slabs, and no other ligand or sort of surface was tested.", "A search with twice the effort and another seed led DFT to a form of one of the changed surfaces over 0.1 eV lower in 11 of 46 repeated cases (by up to 1.33 eV). Those repeats were made without any deeper search. On halides, slabs with 1.5 to 2.1 times the atoms changed 12 cases' energies by 0.076 eV on average (2.1% of their mean size), and by at most 0.22. VASP, on the same structures and where it found the same total moments, changed 26 cases' energies by 0.035 eV on average (1.3% of their mean size), and by at most 0.18. A finer k-mesh changed 24 cases' energies by 0.007 eV on average (0.2% of their mean size), and by at most 0.08.", "With two or more ligands on the atom, one search alone can miss a far lower form. ", "Molecules and crystals passed our check of the changes between like cases, against measured or tabulated enthalpies, which include the vibrations that these energies lack. r²SCAN+rVV10's mean errors, with their shares of the enthalpies' mean size, were 0.17 eV (5%) for 19 sublimations of halides, 0.10 eV (9%) for 13 gaseous dimers and adducts, 0.31 eV (33%) for 9 gas reactions that each exchange two to four F for Cl (half of it from InF₃ alone) and 0.33 eV (35%) for 4 reactions that form gaseous acetylacetonates. In the first two groups its values mostly lie above the enthalpies. On r²SCAN+rVV10's structures the four shares were 4, 8, 50 and 52% in HSE06-D3(BJ); 11, 10, 39 and 46% in rev-vdW-DF2; 43, 42, 41 and 53% in RPBE; 4, 5, 35 and 24% in ωB97M-V.", "Energies are electronic ones, extrapolated to no smearing, with no zero-point, thermal or entropy terms and no spin–orbit coupling. They hold for this slab and coverage, and the slab's size wasn't varied for this case.", "These are differences between minima. No barrier was calculated, nor any decomposition of the ligands, and each gas is the one written molecule, though some would condense or form larger ones."], "doubts": ["The slab is undoped, so the field of the crystal's spontaneous polarisation isn't screened by carriers."], "values": [{"quantity": "energy to take up the last ligand from its acid", "definition": "[the starting surface] + Hdmae → [the surface with 1 dmae on its Ga atom and 1 Cl fewer] + HCl", "eV": {"r²SCAN+rVV10": 0.1, "HSE06-D3(BJ)": 0.23, "rev-vdW-DF2": 0.15, "RPBE": 0.81}, "agreement": "The 3 methods with dispersion agree on the sign, and span 0.13 eV. RPBE, without dispersion, has the same sign as r²SCAN+rVV10."}], "states": {"about": "All of these are r²SCAN+rVV10's, unless a key names another method. An atom's number is its place in the cell, and a bonded neighbour is any atom within about 1.3 times the sum of the covalent radii. A slab's gap and edges are those of the whole thin slab at its k-points, surface states and underside included, so they aren't the material's own. Those points omit Γ, so they can overstate even the slab's gap, and serve only to compare states. The dipole is the whole cell's, and is positive where its positive end is on top. Numbers differ from state to state. Positions are those of the reacting atom, its ligands and their bonded neighbours, or of the atoms around a vacancy, with the vacuum along +z.", "each": [{"state": "the starting surface", "formula": "Ga₄₈N₄₈H₉Cl₉", "bonded_neighbours_Å": {"Ga90": "N74 1.95, N78 1.97, N81 1.98, Cl111 2.58, Cl107 2.64"}, "bonds_that_tie_it_to_the_surface_Å": {"Ga90": [1.95, 1.97, 1.98, 2.58, 2.64]}, "bader_charges_e": {"Ga90": 1.68}, "gap_eV": {"r²SCAN+rVV10": 3.03, "HSE06-D3(BJ)": 3.75}, "band_edges_from_the_vacuum_eV": {"r²SCAN+rVV10": {"highest_filled": -7.92, "lowest_empty": -4.89}, "HSE06-D3(BJ)": {"highest_filled": -8.5, "lowest_empty": -4.75}}, "dipole_e_Å": -2.03, "positions_Å": "N74 3.71 -0.10 14.73; N78 3.63 3.10 14.79; N81 6.39 1.68 14.70; Ga90 4.57 1.50 15.44; Cl107 2.76 0.96 17.29; Cl111 6.00 0.35 17.26"}, {"state": "the surface with 1 dmae on its Ga atom and 1 Cl fewer", "formula": "Ga₄₈C₄H₁₉N₄₉OCl₈", "other_starts_relaxed_by_dft_lie_higher_by_eV": [0.08, 0.08, 0.11], "bonded_neighbours_Å": {"Ga90": "N74 1.96, N78 1.98, N81 2.02, O114 2.08, Cl110 2.57"}, "bonds_that_tie_it_to_the_surface_Å": {"Ga90": [1.96, 1.98, 2.02, 2.57]}, "ligands'_bonds_to_metal_atoms_Å": ["dmae: O114–Ga87 2.02, O114–Ga90 2.08"], "rise_from_its_starting_place_Å": 0.04, "bader_charges_e": {"Ga90": 1.73, "O114": -1.22, "N117": -1.03, "sum over the ligands": -0.61}, "gap_eV": {"r²SCAN+rVV10": 1.08, "HSE06-D3(BJ)": 1.88}, "band_edges_from_the_vacuum_eV": {"r²SCAN+rVV10": {"highest_filled": -5.44, "lowest_empty": -4.35}, "HSE06-D3(BJ)": {"highest_filled": -6.12, "lowest_empty": -4.24}}, "dipole_e_Å": -1.72, "positions_Å": "N74 3.70 -0.12 14.72; N78 3.64 3.12 14.75; N81 6.36 1.67 14.72; Ga87 1.88 0.09 15.43; Ga90 4.49 1.50 15.48; Cl110 5.92 0.32 17.27; O114 2.85 1.27 16.75; C115 2.89 1.30 18.20; C116 2.85 -0.10 18.78; N117 3.06 -0.08 20.22; C118 2.56 -1.31 20.82; C119 4.46 0.12 20.57; H120 2.04 1.87 18.56; H121 3.80 1.83 18.48; H122 3.59 -0.74 18.27; H123 1.87 -0.53 18.59; H124 3.09 -2.20 20.45; H125 1.50 -1.43 20.59; H126 2.68 -1.26 21.90; H127 5.10 -0.70 20.20; H128 4.83 1.06 20.16; H129 4.55 0.16 21.66"}, {"state": "Hdmae", "formula": "C₄H₁₁NO", "bonded_neighbours_Å": {"H1": "O2 0.97"}, "bader_charges_e": {"H1": 0.57, "O2": -1.14, "N5": -1.05}}, {"state": "HCl", "formula": "HCl", "bonded_neighbours_Å": {"H1": "Cl2 1.28"}, "bader_charges_e": {"H1": 0.29, "Cl2": -0.29}}]}, "run_times": ["r²SCAN+rVV10 relaxation in our DFT code, with the learned potential PET-MAD choosing the steps, 5 runs (114 to 129 atoms): 104 to 582 s each on 16 vCPUs (AMD EPYC, Intel Xeon).", "r²SCAN+rVV10 single point in our DFT code, with a search for lower electronic states, 5 runs (114 to 129 atoms): 192 to 999 s each on 16 vCPUs (AMD EPYC, Intel Xeon, Intel Xeon 6975P-C).", "search for low forms with the learned potential PET-MAD and D3(BJ), 2 runs (114 to 129 atoms): 2,560 to 3,644 s each on 16 vCPUs (AMD EPYC).", "rev-vdW-DF2 single point in our DFT code, with a search for lower electronic states, 2 runs (114 to 129 atoms): 173 to 325 s each on 16 vCPUs (Intel Xeon, Intel Xeon 6975P-C).", "RPBE single point in our DFT code, with a search for lower electronic states, 2 runs (114 to 129 atoms): 128 to 293 s each on 16 vCPUs (AMD EPYC, Intel Xeon 6975P-C).", "HSE06-D3(BJ) single point in our DFT code, with a search for lower electronic states, 2 runs (114 to 129 atoms): 27 to 32 s each on one H100.", "ωB97M-V single point in our DFT code, with a search for lower electronic states (114 atoms): 77 s on one H100.", "search for a molecule's low forms with the learned potential OrbMol-v2, 2 runs (2 to 17 atoms): 9 to 43 s each on 8 vCPUs (AMD EPYC).", "r²SCAN+rVV10 relaxation of a molecule in our DFT code, with the learned potential OrbMol-v2 choosing the steps, 2 runs (2 to 17 atoms): 13 to 22 s each on 16 vCPUs (AMD EPYC).", "r²SCAN+rVV10 single point of a molecule in our DFT code, with a search for lower electronic states, 2 runs (2 to 17 atoms): 37 to 51 s each on 8 vCPUs (AMD EPYC).", "rev-vdW-DF2 single point of a molecule in our DFT code, with a search for lower electronic states, 2 runs (2 to 17 atoms): 21 to 31 s each on 8 vCPUs (AMD EPYC).", "RPBE single point of a molecule in our DFT code, with a search for lower electronic states, 2 runs (2 to 17 atoms): 9 to 18 s each on 8 vCPUs (AMD EPYC).", "HSE06-D3(BJ) single point of a molecule in our DFT code, with a search for lower electronic states (17 atoms): 17 s on one H200.", "ωB97M-V single point of a molecule in our DFT code, with a search for lower electronic states (17 atoms): 19 s on one H200.", "HSE06-D3(BJ) single point of a molecule in our DFT code, with a search for lower electronic states (2 atoms): 17 s on 8 vCPUs (AMD EPYC).", "ωB97M-V single point of a molecule in our DFT code, with a search for lower electronic states (2 atoms): 60 s on 8 vCPUs (AMD EPYC)."]}